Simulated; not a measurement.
{"formula": "C14H16N10O8S2", "space_group": "P-1", "property": "effective masses", "method": {"name": "r²SCAN+rVV10 without spin–orbit coupling or phonons, as the bare bands' conductivity masses, averaged over each edge's carriers at 300 K", "program": "The DFT code and BoltzTraP2 26.3.1"}, "notes": ["A carrier's mass is the harmonic mean over directions.", "The distance to the next band is the least at one k-point, among the states within 0.1 eV of the edge.", "A density-of-states mass gives the effective density of states at 300 K, and can lie under the conductivity mass where a band isn't parabolic.", "Values are capped at 50 mₑ. A heavier mass is only rough, and the interpolation's noise can make it far too light.", "Coordinates of k are in the reciprocal axes of the conventional cell.", "The remaining notes are on the crystal's structure and ground state.", "In a crystal of molecules, the gap in r²SCAN+rVV10 was typically 35 to 45% narrower than by G₀W₀ in our tests."], "caution": "Some of these results are doubtful; see the notes after them.", "values": {"electron_mass_mₑ": 4.5, "electron_masses_by_direction_mₑ": {"at 7° from [101]": 2.4, "at 20° from [10−1]": 7.4, "at 6° from the normal to the ac plane": 9.3}, "electron_density_of_states_mass_mₑ": 4.5, "effective_density_of_conduction_states_at_300_K_per_cm3": 2.4e+20, "conduction_bottom_at": "zone-boundary point k = (0, 0.5, 0)", "distance_to_the_next_conduction_band_eV": 0.12, "hole_mass_mₑ": 28, "hole_masses_by_direction_mₑ": {"at 17° from the normal to the ab plane": 20, "at 15° from the normal to the bc plane": 25, "at 9° from b": "over 50"}, "hole_density_of_states_mass_mₑ": 13, "effective_density_of_valence_states_at_300_K_per_cm3": 1.1e+21, "valence_top_at": "zone-boundary point k = (0.5, 0.5, 0)", "distance_to_the_next_valence_band_eV": 0.03}, "structure": {"cell": {"a": 6.478, "b": 8.41, "c": 10.313, "alpha": 68.14, "beta": 87.49, "gamma": 83.88}, "sites": [["C", "2i", 0.0045, 0.0261, 0.2189], ["C", "2i", 0.0242, 0.9064, 0.3587], ["C", "2i", 0.1512, 0.9364, 0.8866], ["C", "2i", 0.208, 0.4925, 0.8775], ["C", "2i", 0.214, 0.927, 0.405], ["C", "2i", 0.4124, 0.9618, 0.9889], ["C", "2i", 0.4531, 0.4963, 0.6577], ["H", "2i", 0.0846, 0.5342, 0.8], ["H", "2i", 0.1718, 0.5429, 0.9599], ["H", "2i", 0.2353, 0.3527, 0.9231], ["H", "2i", 0.2873, 0.8664, 0.5064], ["H", "2i", 0.3068, 0.5388, 0.601], ["H", "2i", 0.4291, 0.1109, 0.2947], ["H", "2i", 0.4172, 0.4491, 0.4087], ["H", "2i", 0.4802, 0.3566, 0.7032], ["O", "2i", 0.0536, 0.3151, 0.4437], ["O", "2i", 0.3005, 0.0432, 0.8711], ["O", "2i", 0.3036, 0.1731, 0.5869], ["O", "2i", 0.3839, 0.7713, 0.7227], ["N", "2i", 0.1197, 0.2013, 0.553], ["N", "2i", 0.1722, 0.1124, 0.1842], ["N", "2i", 0.168, 0.804, 0.0042], ["N", "2i", 0.2932, 0.0509, 0.298], ["N", "2i", 0.3402, 0.82, 0.0701], ["S", "2i", 0.4419, 0.5775, 0.7954]], "relaxed_in": "r²SCAN+rVV10", "starting_structure": "a measured one from the Crystallography Open Database"}, "ground_state": {"method": "r²SCAN+rVV10", "program": "dft", "energy_above_hull_meV_per_atom": 431, "magnetic_order": "none"}, "notes_on_the_results": {"notes": ["Holes, whose edge lies at the zone-boundary point k = (0.5, 0.5, 0): 20.0 mₑ at 17° from the normal to the ab plane, 25.1 at 15° from the normal to the bc plane and 61 at 9° from b, with a harmonic mean of 28.2. Their density-of-states mass, with all bands and valleys, is 12.5 mₑ. At the edge's own wavevector, the next band lies 0.15 eV lower. Among the states within 0.1 eV of the edge, that vertical distance falls to about 0.03 eV.", "HSE06 puts the valence top at zone-boundary point k = (0.5, 0, 0.5), so the holes' masses may differ from these."], "on_the_method": {"known_error": "We have no test on crystals of molecules or on bands as narrow as its electrons' and holes', whose masses depend strongly on the functional, and whose real carriers often hop as small polarons."}}, "run_times": {"this_property": ["r²SCAN+rVV10 single point with band energies, 5 runs (50 atoms, 24 k-points): from 13 s (bands at 58 k-points) to 56 s (bands at 320 k-points) on 16 vCPUs (AMD EPYC), summing to 3.0 min.", "BoltzTraP2, band interpolation and Boltzmann transport (50 atoms, 5 bands, 373 irreducible k-points): 5 s on 4 vCPUs (AMD EPYC).", "Together these used 48 vCPU-minutes."]}}